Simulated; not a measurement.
{"defect": "In in place of Hf", "place": "1.4 Å into the amorphous HfO₂ from interface 2, amorphous InGa₃Zn₂O₈ over amorphous HfO₂", "stack": "amorphous HfO₂ on amorphous InGa₃Zn₂O₈", "series": ["In on the Hf site of amorphous HfO₂ in a stack of amorphous HfO₂ on amorphous InGa₃Zn₂O₈, by its depth at interface 2, amorphous InGa₃Zn₂O₈ over amorphous HfO₂"], "model": "The clean cell has 260 atoms and is 11.0 × 11.0 Å in the plane. It repeats 14 Å of amorphous InGa₃Zn₂O₈ and 12 Å of amorphous HfO₂, with no vacuum. The periodic stack has 14 Å of amorphous InGa₃Zn₂O₈ and 12 Å of amorphous HfO₂, with two abrupt interfaces and no hydrogen. Both glasses were melted and quenched together, with walls to keep their cations from mixing, on the learned potential NEP89, and then annealed on the learned potential PET-MAD, while a restraint kept the layers from polarising along the normal. This one was chosen from 8 that r²SCAN relaxed, by their energies, gaps, built-in fields and odd coordinations. It was quenched as InGaZnO₄, and Ga then replaced half of the In, evenly in depth and on the sites with fewer neighbours. r²SCAN aged it by keeping whichever of 601 local disturbances lowered it, and relaxed its atoms and its period at a fixed area. The glass rearranged on that replacement, with atoms moving by up to 2.3 Å, so a site may have other neighbours than in the InGaZnO₄ stack. It is one model of many possible local structures.", "method": "Plane-wave PAW DFT in our DFT code, with waves that fade out about a cutoff of 510 eV and end at 561, the one k-point (¼, ¼, ¼) and 0.01 eV of Gaussian smearing. The meta-GGA r²SCAN and the screened hybrid HSE06 each relaxed all the atoms, at a fixed lattice. The learned potential PET-MAD, which knows no charge, relaxed 40 starts near this site and proposed 10 forms. Rough neutral single points, and then the relaxed states' orbitals, suggested which charges could be stable with the Fermi level between about -0.2 and 4.5 eV on HSE06's scale below. No charge past ±4 was tried, nor past ±2 in a cell that differs from the clean one only by an O atom or an added H. r²SCAN relaxed the likeliest forms, and some that were built by rule, with the charge +1, 0 or −1. In each charge that it held, it also relaxed any new form among the lowest two that another learned potential found from those forms and 32 or more distortions. That search had two rounds, whose starts and forms are counted together, repeats included. The second had more and other distortions, and handed up to twice as many forms to r²SCAN. HSE06 relaxed the lowest of them and further starts, with the charge +1, 0 or −1. Each charge's lowest state was then solved again, in every functional, with a free spin and a search for lower electronic states. A charge counts only if it stays at the defect. Its periodic images are removed by this study's own solution of Komsa and Pasquarello's model, with a Gaussian charge and a fitted dipole between layers of calculated permittivity, lined up at the far atoms. As a check, HSE06 relaxed each state again in a cell of twice the area, without that search. A layer's band edges are calculated apart, in the same functional on a k-mesh, and lined up by the potential at its inner atoms. They are the bulk material's, and lack a thin layer's confinement, though a monolayer's are those of the lone sheet. A crystal's have r²SCAN's shift from spin–orbit coupling, which nothing else has, and a glass's lie in the tails of its bands. No energy has vibrations or temperature.", "known_errors": "Against 10 measured levels of dangling bonds at Si and SiC under SiO₂, HSE06 was 0.58 eV off on average (28% of the gap). That failed our check, as it did no better between like cases than predicting no change. On Si its +1/0 levels were on average 0.31 eV too low (28%), and its 0/−1 levels 0.13 eV too high (12%). On SiC those of a C adatom over a second-layer C, which may not be the measured centre, were 2.01 eV too high (62%). Against 46 measured levels of main-group defects in bulk crystals, placed in the middle of such stacks' channels, HSE06 gave a value for 43, and was 0.13 eV off on average (7% of the gap). That missed our marks, but beat predicting no change between like cases. Against 24 measured levels of transition metals placed likewise, HSE06 was 0.18 eV off on average (13% of the gap). That passed our check. Against 9 measured levels in insulators, which are less surely assigned, HSE06 gave a value for 7, and was 0.54 eV off on average (8% of the insulator's calculated gap), mostly too low. That missed our marks, but beat predicting no change between like cases. Against 36 measured valence offsets at insulators, HSE06 was 0.73 eV off on average (36% of their size), mostly too low. That missed our marks, but beat predicting no change between like cases. HSE06's isotropic hyperfine couplings were a median of 22% from 9 measured ones. That missed our marks, but beat predicting no change between like cases. A 4×4 k-mesh moved r²SCAN's formation energies of seven defects by up to 0.03 eV (about 1%) in a stack on Si that is 12 Å wide, and a Si vacancy's by 0.18 eV (about 5%) in one of 11 Å. The search for forms had one round unless the method says two, and it can miss a lower one, above all in a glass. After one round, a harder search put some charge over 0.1 eV lower in r²SCAN in 18 of 70 random defects, by 0.55 eV on average (19% of those formation energies) and up to 1.3. After two, a third round did so in 8 of 50 others, by 0.47 eV on average (23% of those formation energies) and up to 1.0. A state with fewer than two unpaired electrons had our DFT code's light search for lower electronic states, and its standard one lowered none of 180 such states. In 139 defects, VASP's r²SCAN levels on the same structures differed by 0.02 eV on average (0.8% of the first layer's HSE06 gap).", "notes": ["In HSE06's charge +1 the stack's own anions have bonded to each other (O61–O207), which takes two holes. A level that makes such a bond may be the stack's own, and the search reaches it beside only some defects.", "In HSE06's charge +1 the atoms that have moved or rebonded reach nearly or right across the cell, so that form may need its own periodic images. A cell of twice the area gave no check of it.", "The defect may have further levels in its own layer's wider gap, since a charge whose orbital lies in the bands of amorphous InGa₃Zn₂O₈ can't be kept on it here.", "A level within about 1 eV of an edge of amorphous HfO₂ may be that of a carrier which the glass traps by itself, beside the defect.", "In HSE06 the valence band of amorphous HfO₂ reaches into the gap of amorphous InGa₃Zn₂O₈, to 0.07 eV, so a level or a Fermi level under that lies in that band."], "conventions": "Edges, levels and orbitals count from each functional's own valence edge of amorphous InGa₃Zn₂O₈, where that layer comes nearest to the defect. A formation energy has the Fermi level there, and exchanges atoms with tetragonal In and hcp Hf. A solid element has its r²SCAN structure, a dense k-mesh, and no spin unless it's Cr, Mn, Fe, Co or Ni. A hybrid's energy for a metal is a doubtful zero, as the program often warned there of an unstable state, and its search lowered Co and Ni by 0.1 to 0.3 eV an atom. Atoms keep their numbers in the clean stack. The near atoms' places count from the defect's centre, with z across the layers. Each is at its periodic image nearest that, so a bond may cross the cell's edge. An IAO charge is an atom's charge in our DFT code's intrinsic atomic orbitals. A distortion includes any shift of whole layers against each other, which so small a cell can exaggerate.", "the_site_in_the_clean_stack_in_HSE06": {"atoms": [{"atom": "Hf149", "bonds_angstrom": ["O 2.039", "O 2.060", "O 2.070", "O 2.096", "O 2.116", "O 2.210"], "iao_charge": 1.55}]}, "band_edges_eV": {"HSE06": {"amorphous InGa₃Zn₂O₈": {"valence": 0.0, "conduction": 2.86}, "amorphous HfO₂": {"valence": 0.07, "conduction": 5.63}}, "HISS": {"amorphous InGa₃Zn₂O₈": {"valence": 0.0, "conduction": 3.81}, "amorphous HfO₂": {"valence": 0.14, "conduction": 6.5}}, "TASK": {"amorphous InGa₃Zn₂O₈": {"valence": 0.0, "conduction": 2.71}, "amorphous HfO₂": {"valence": -0.08, "conduction": 5.24}}, "r²SCAN": {"amorphous InGa₃Zn₂O₈": {"valence": 0.0, "conduction": 1.71}, "amorphous HfO₂": {"valence": -0.06, "conduction": 4.38}}}, "lowest held charges as the Fermi level rises through the gap of amorphous InGa₃Zn₂O₈": {"HSE06": ["+1", "−1"], "HISS": ["+1", "−1"], "TASK": ["+1", "−1"], "r²SCAN": ["0", "−1"]}, "charge_transition_levels": [{"charges": "+1/0", "eV": {"HSE06": 1.4, "HISS": 2.04, "TASK": 0.1}, "against amorphous InGa₃Zn₂O₈": {"in the gap": ["HSE06", "HISS", "TASK"]}, "in_HSE06": {"both_charges_can_be_the_lowest": false, "mass_weighted_distortion_angstrom_root_u": 5.4, "note": "The two charges differ in their bonds, so the distortion and any relaxation energy include that rebonding, which may have a barrier.", "from the edges of amorphous InGa₃Zn₂O₈, eV": {"over_valence": 1.4, "under_conduction": 1.46}, "from the edges of amorphous HfO₂, eV": {"over_valence": 1.33, "under_conduction": 4.23}}}, {"charges": "+1/−1", "eV": {"HSE06": 1.18, "HISS": 1.71, "TASK": 0.07}, "against amorphous InGa₃Zn₂O₈": {"in the gap": ["HSE06", "HISS", "TASK"]}, "in_HSE06": {"both_charges_can_be_the_lowest": true, "mass_weighted_distortion_angstrom_root_u": 9.9, "note": "The two charges differ in their bonds, so the distortion and any relaxation energy include that rebonding, which may have a barrier.", "from the edges of amorphous InGa₃Zn₂O₈, eV": {"over_valence": 1.18, "under_conduction": 1.68}, "from the edges of amorphous HfO₂, eV": {"over_valence": 1.11, "under_conduction": 4.45}}}, {"charges": "0/−1", "eV": {"HSE06": 0.97, "HISS": 1.38, "TASK": 0.05, "r²SCAN": 0.19}, "against amorphous InGa₃Zn₂O₈": {"in the gap": ["HSE06", "HISS", "TASK", "r²SCAN"]}, "in_HSE06": {"both_charges_can_be_the_lowest": false, "mass_weighted_distortion_angstrom_root_u": 5.3, "note": "The two charges differ in their bonds, so the distortion and any relaxation energy include that rebonding, which may have a barrier.", "from the edges of amorphous InGa₃Zn₂O₈, eV": {"over_valence": 0.97, "under_conduction": 1.89}, "from the edges of amorphous HfO₂, eV": {"over_valence": 0.89, "under_conduction": 4.66}, "at the fixed atoms of charge 0": {"vertical_level_eV": 2.62, "relaxation_energy_eV": 1.65}, "eV in a cell of twice the area": 0.92}}], "U = E(q+1) + E(q−1) − 2E(q), in eV, by q": {"0": {"HSE06": -0.43, "HISS": -0.65, "TASK": -0.06}}, "charge_states": [{"charge": "+1", "formation_energy_eV": {"HSE06": 6.43, "HISS": 6.16}, "in_HSE06": {"net_spin_moment_mu_B": 0, "atoms": [{"atom": "In261", "bonds_angstrom": {"O238": 2.091, "O244": 2.092, "O183": 2.097, "O256": 2.127, "O108": 2.146}, "iao_charge": 1.18}, {"atom": "Ga27", "bonds_angstrom": {"O81": 1.855, "O181": 1.874, "O75": 1.881, "O240": 1.906}, "bond_angles_degrees": [83.5, 95.1, 101.3, 111.6, 129.2, 130.6], "iao_charge": 1.06, "iao_charge_in_the_clean_stack": 1.04}, {"atom": "O61", "bonds_angstrom": {"O207": 1.458, "Hf150": 2.063}, "bond_angles_degrees": [104.1], "iao_charge": -0.44, "iao_charge_in_the_clean_stack": -0.79}, {"atom": "In39", "bonds_angstrom": {"O125": 2.076, "O102": 2.077, "O225": 2.103, "O70": 2.167, "O181": 2.214}, "iao_charge": 1.18, "iao_charge_in_the_clean_stack": 1.18}, {"atom": "O67", "bonds_angstrom": {"Hf152": 1.972, "Zn53": 1.999, "Hf141": 2.206}, "bond_angles_degrees": [92.3, 119.8, 139.4], "iao_charge": -0.92, "iao_charge_in_the_clean_stack": -0.92}, {"atom": "Hf145", "bonds_angstrom": {"O184": 1.967, "O219": 2.022, "O204": 2.039, "O258": 2.131, "O224": 2.231, "O225": 2.27}, "iao_charge": 1.53, "iao_charge_in_the_clean_stack": 1.54}, {"atom": "O125", "bonds_angstrom": {"Zn50": 2.026, "Hf162": 2.054, "In39": 2.076}, "bond_angles_degrees": [92.3, 117.1, 126.0], "iao_charge": -0.94, "iao_charge_in_the_clean_stack": -0.94}, {"atom": "Hf155", "bonds_angstrom": {"O256": 2.007, "O189": 2.062, "O192": 2.118, "O186": 2.128, "O230": 2.173, "O106": 2.191}, "iao_charge": 1.56, "iao_charge_in_the_clean_stack": 1.55}], "new_bonds_angstrom": {"O61–O207": 1.46, "O108–In261": 2.15, "O183–In261": 2.1, "O238–In261": 2.09, "O244–In261": 2.09, "O256–In261": 2.13}, "broken_bonds_angstrom": {"Ga27–O61": 2.62, "In39–O61": 3.11, "O67–Hf145": 3.2, "O125–Hf155": 2.95}, "largest_move_of_a_host_atom_angstrom": {"within 5 Å": 0.79, "beyond": 0.29}, "included_correction_for_periodic_images_eV": 0.01, "near_atoms_angstrom": {"In261": [0.1, 0.02, -0.02], "O244": [-0.04, -2.0, -0.55], "O238": [0.07, 0.13, 2.07], "O108": [-0.89, 1.82, -0.64], "O183": [0.24, 0.05, -2.11], "O256": [2.17, 0.45, 0.26], "O207": [-2.77, -0.36, 0.7], "Zn46": [0.64, 1.98, 2.4], "Hf175": [0.22, -1.86, -2.71], "Hf156": [0.13, 2.06, -2.62], "O62": [-0.81, -2.42, 2.26], "O186": [2.0, -2.47, 1.44], "O99": [1.33, 3.13, 0.85], "Hf169": [0.39, -3.43, 0.76], "O61": [-3.21, 0.9, 1.29], "Hf150": [-2.74, 2.31, -0.13], "Hf155": [3.38, -1.13, 0.52], "Ga31": [-2.43, -1.57, 2.14], "O189": [2.83, -2.15, -1.19], "Hf162": [3.02, 2.35, -0.13], "O81": [-0.97, 2.13, 3.64], "Zn50": [3.17, 0.91, 3.03], "O230": [3.58, -0.98, 2.67], "O106": [4.49, -0.21, -1.13], "O125": [4.16, 1.58, 1.4], "O75": [-3.14, -0.44, 3.43], "Ga27": [-2.63, 1.33, 3.81], "O258": [-3.61, 3.52, -1.57], "Hf141": [3.03, -4.22, -1.62], "O225": [-4.32, 3.39, 0.96], "O219": [4.57, 2.85, -1.64], "O192": [5.43, -1.48, 0.88], "O67": [4.2, -3.94, 0.23], "O204": [4.0, 4.15, 0.45], "O181": [-3.6, 2.93, 3.69], "Hf152": [-4.95, -3.55, 0.79], "Zn53": [3.13, -5.32, 1.21], "O240": [-2.98, 0.81, 5.61], "O224": [-3.86, -5.16, -0.12], "O70": [5.21, 0.94, 3.88], "In39": [-5.47, 2.62, 2.55], "Hf145": [-5.4, 4.37, -0.78], "O102": [4.8, 3.86, 4.05], "O184": [4.95, -5.2, -1.96]}}}, {"charge": "0", "formation_energy_eV": {"HSE06": 7.83, "HISS": 8.19, "r²SCAN": 7.53}, "in_HSE06": {"net_spin_moment_mu_B": 1, "atoms": [{"atom": "In261", "bonds_angstrom": {"O238": 2.089, "O244": 2.097, "O183": 2.106, "O108": 2.149, "O256": 2.175}, "iao_charge": 1.17}, {"atom": "O207", "bonds_angstrom": {"Ga31": 1.846, "Hf151": 2.355}, "bond_angles_degrees": [117.9], "iao_charge": -0.63, "iao_charge_in_the_clean_stack": -0.82}, {"atom": "O61", "bonds_angstrom": {"Ga27": 1.964, "Hf150": 2.008}, "bond_angles_degrees": [138.2], "iao_charge": -0.6, "iao_charge_in_the_clean_stack": -0.79}, {"atom": "In39", "bonds_angstrom": {"O225": 2.085, "O102": 2.089, "O125": 2.106, "O70": 2.142, "O181": 2.236}, "iao_charge": 1.18, "iao_charge_in_the_clean_stack": 1.18}, {"atom": "O67", "bonds_angstrom": {"Hf152": 1.973, "Zn53": 1.999, "Hf141": 2.186}, "bond_angles_degrees": [92.6, 120.5, 139.9], "iao_charge": -0.92, "iao_charge_in_the_clean_stack": -0.92}, {"atom": "Hf145", "bonds_angstrom": {"O184": 1.985, "O219": 2.03, "O204": 2.042, "O258": 2.126, "O225": 2.185, "O224": 2.241}, "iao_charge": 1.53, "iao_charge_in_the_clean_stack": 1.54}], "new_bonds_angstrom": {"O108–In261": 2.15, "O183–In261": 2.11, "O238–In261": 2.09, "O244–In261": 2.1, "O256–In261": 2.17}, "broken_bonds_angstrom": {"In39–O61": 2.64, "O67–Hf145": 3.16}, "largest_move_of_a_host_atom_angstrom": {"within 5 Å": 0.41, "beyond": 0.26}, "hirshfeld_spins": {"O207": 0.48, "O61": 0.46}, "hyperfine_couplings_MHz": [{"atom": "O61", "isotope": "O-17", "isotropic": -80.4, "principal_values": [-239.7, -1.6, 0.2]}, {"atom": "O207", "isotope": "O-17", "isotropic": -70.8, "principal_values": [-235.9, 11.5, 11.9]}, {"atom": "Hf150", "isotope": "Hf-177", "isotropic": -15.9, "principal_values": [-17.0, -15.5, -15.1]}, {"atom": "O225", "isotope": "O-17", "isotropic": -5.7, "principal_values": [-14.0, -1.7, -1.6]}], "localised_orbitals": [{"eV": 2.31, "spin": "down", "filling": 0.0, "share_on_the_near_atoms": 0.47, "largest_shares": {"O207": 0.43, "O61": 0.4}}], "included_correction_for_periodic_images_eV": 0.0, "near_atoms_angstrom": {"In261": [0.0, 0.0, 0.0], "O238": [0.06, 0.11, 2.08], "O244": [-0.02, -2.02, -0.56], "O183": [0.18, 0.05, -2.1], "O108": [-0.93, 1.84, -0.62], "O256": [2.12, 0.44, 0.24], "O207": [-2.61, -0.46, 0.52], "Zn46": [0.61, 1.98, 2.4], "Hf175": [0.22, -1.86, -2.7], "Hf156": [0.09, 2.07, -2.59], "O62": [-0.8, -2.44, 2.27], "O99": [1.3, 3.12, 0.85], "O186": [2.01, -2.48, 1.43], "Ga31": [-2.42, -1.54, 2.01], "Hf169": [0.39, -3.44, 0.76], "Hf150": [-2.78, 2.22, 0.0], "Hf155": [3.36, -1.1, 0.52], "O61": [-3.27, 1.32, 1.73], "O125": [4.14, 1.58, 1.39], "Hf151": [-4.5, -0.77, -0.84], "Ga27": [-2.7, 1.34, 3.6], "O258": [-3.6, 3.52, -1.5], "Hf141": [3.03, -4.23, -1.61], "O219": [4.57, 2.85, -1.65], "O225": [-4.41, 3.47, 0.95], "O204": [3.93, 4.15, 0.4], "O67": [4.19, -3.98, 0.23], "O181": [-3.59, 3.04, 3.74], "Hf152": [-4.97, -3.57, 0.81], "Zn53": [3.09, -5.33, 1.21], "O224": [-3.88, -5.15, -0.09], "In39": [-5.43, 2.6, 2.55], "O70": [5.23, 0.93, 3.85], "Hf145": [-5.41, 4.37, -0.77], "O102": [4.76, 3.85, 4.02], "O184": [4.96, -5.19, -1.99]}}, "change of HSE06's formation energy in a cell of twice the area, eV": -0.03}, {"charge": "−1", "formation_energy_eV": {"HSE06": 8.79, "HISS": 9.58, "r²SCAN": 7.72}, "in_HSE06": {"net_spin_moment_mu_B": 0, "atoms": [{"atom": "In261", "bonds_angstrom": {"O238": 2.108, "O244": 2.113, "O183": 2.115, "O108": 2.161, "O207": 2.306, "O256": 2.337}, "iao_charge": 1.17}], "new_bonds_angstrom": {"O108–In261": 2.16, "O183–In261": 2.12, "O207–In261": 2.31, "O238–In261": 2.11, "O244–In261": 2.11, "O256–In261": 2.34}, "largest_move_of_a_host_atom_angstrom": {"within 5 Å": 0.22, "beyond": 0.14}, "included_correction_for_periodic_images_eV": 0.08, "near_atoms_angstrom": {"In261": [-0.24, -0.06, 0.0], "O238": [0.04, 0.1, 2.08], "O183": [0.09, 0.05, -2.09], "O256": [2.03, 0.44, 0.21], "O244": [0.07, -2.06, -0.6], "O108": [-1.0, 1.88, -0.59], "O207": [-2.45, -0.62, 0.35], "Zn46": [0.59, 1.96, 2.36], "Hf156": [0.05, 2.08, -2.53], "Hf175": [0.22, -1.86, -2.7], "Ga31": [-2.41, -1.52, 1.92], "O62": [-0.78, -2.45, 2.28], "O99": [1.26, 3.11, 0.85], "O186": [2.05, -2.5, 1.42], "Hf155": [3.34, -1.03, 0.53], "Hf169": [0.42, -3.44, 0.77], "Hf150": [-2.87, 2.23, 0.1]}}, "change of HSE06's formation energy in a cell of twice the area, eV": -0.07}], "to_add_to_HSE06's_formation_energies_eV": {"with Hf from amorphous HfO₂ that is in equilibrium with the element O": -10.39}, "charges_tried_and_not_held": {"r²SCAN": {"+1": "a hole lay in the stack's own filled states, wholly or in part"}}, "agreement_of_the_functionals": {"formation_energies_of_one_sign": "3 of 3"}, "run_times": ["r²SCAN relaxation in our DFT code, 11 runs (260 atoms): 190 to 1,860 s each on 16 vCPUs (AMD EPYC, AMD EPYC 9755, Intel Xeon, Intel Xeon 6975P-C).", "search of the defect's forms with the learned potential PET-MAD, 2 runs (260 atoms): 200 to 238 s each on 16 vCPUs (AMD EPYC).", "r²SCAN single point with a search for lower states in our DFT code, 3 runs (260 atoms): 201 to 323 s each on 32 vCPUs (AMD EPYC, AMD EPYC 9755).", "r²SCAN rough single points on the proposed forms in our DFT code, 2 runs (260 atoms): 65 to 281 s each on 16 vCPUs (AMD EPYC).", "relaxations with a learned potential, and not DFT, 4 runs (260 atoms): 7 to 16 s each on one shared H100.", "HSE06 relaxation in our DFT code, 6 runs (260 atoms): 342 to 4,982 s each on 32 vCPUs (AMD EPYC, Intel Xeon).", "HSE06 single point with a search for lower states in our DFT code, 5 runs (260 atoms): 1,134 to 2,529 s each on 32 vCPUs (AMD EPYC, Intel Xeon).", "HISS single point with a search for lower states in our DFT code, 4 runs (260 atoms): 1,421 to 1,857 s each on 32 vCPUs (AMD EPYC, Intel Xeon).", "TASK single point with a search for lower states in our DFT code, 4 runs (260 atoms): 185 to 249 s each on 32 vCPUs (AMD EPYC, Intel Xeon).", "HSE06 relaxation in our DFT code (520 atoms): 54 s on one H200.", "HSE06 relaxation in our DFT code, 3 runs (520 atoms): 57 to 161 s each on one H100."]}